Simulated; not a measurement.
{"material": "amorphous SiO₂/largely crystalline HfO₂ with an oxide layer of 50% Ge and 50% In", "family": "dipole layers between amorphous silica and largely crystalline hafnia", "design": {"dopant": "In", "codopant": "Ge", "share": 50}, "added_cations_1e14_per_cm2": {"Ge": 3.63, "In": 3.63}, "method": "Learned potentials made this structure. NEP89 quenched the two films, and PET-MAD relaxed them, and then, with every mass set to 25 u, melted the middle of the stack at 5000 K, held it at 3200 K for 4.5 ps, cooled it to 1400 K in 9 ps and then to 100 K, and relaxed it. r²SCAN at 500 eV (PAW, Γ point, dipole correction) then relaxed it for up to 12 steps, towards 0.12 eV/Å. Atoms tagged 0 stayed where the potentials put them, and those tagged 2 moved as one body. The undoped stacks' and crystalline oxides' values were calculated beforehand in the DFT code, with the same PAW files. A threshold shift is the vacuum step of a blank, which is the same stack with a layer of HfO₂, less this stack's.", "check_against_measurements": "This method missed its check: for six elements, differences between mean shifts were 0.32 V off, where 0.25 was allowed and predicting no change gives 0.44. That supports a large change's direction, and not its size. The other quantities are unchecked. No measured shift was compared for Ge. No measured shift was compared for In.", "limits": "There is no silicon channel, gate metal or fixed charge, and the layer was put at the interface by hand. The potentials have no explicit long-range electrostatics. PET-MAD's energies favour large dipoles more than r²SCAN's do, so it probably exaggerates differences between layers. The slab's free faces can set its gap. The melt's height is fixed by an assumed volume for each oxide, which the added thickness mostly repeats.", "note": "This is one small glass. Its step scatters from glass to glass by 0.6 to 1.2 V, depending on the layer, so only the mean of many is a prediction. A state's shares are as the DFT code divides it among the atoms, and another division would give other shares.", "zero_of_the_shifts": "The blank only adds HfO₂ to HfO₂, which should shift nothing, yet its vacuum step lies 0.26 ± 0.05 V from that of the stack with no layer, for an unknown cause. So the zero of these shifts is unsure by about that much, and those from the blank were mostly more negative than the measured ones. This layer's mean shift is negative from the blank and positive from the stack with no layer, so the calculation doesn't show which way it moves a threshold.", "threshold_shift_of_all_cells_V": {"mean": -0.031, "standard_error": 0.067, "cells": 126, "mean_from_the_stack_with_no_layer": 0.234}, "left_out_of_the_mean_because": "the gap was under 0.2 eV", "r2SCAN": {"vacuum_step_hafnia_less_silica_eV": -4.28, "slab_gap_eV": 0.068, "highest_filled_state_shares": {"O": 0.94, "Si": 0.06, "Hf": 0.0, "Ge": 0.0, "In": 0.0}, "lowest_empty_state_shares": {"O": 0.56, "Si": 0.01, "Hf": 0.1, "Ge": 0.12, "In": 0.21}, "threshold_shift_V": 2.991, "largest_force_left_eV_per_angstrom": 0.086, "dopants": {"Ge": {"effective_coordination_number": 4.09, "oxygen_bond_angstrom": 1.786, "share_of_its_oxygens_on_Si": 0.29, "share_of_its_oxygens_on_Hf": 0.57}, "In": {"effective_coordination_number": 5.08, "oxygen_bond_angstrom": 2.134, "share_of_its_oxygens_on_Si": 0.35, "share_of_its_oxygens_on_Hf": 0.59}}, "Si_O_Si_bridges": 42, "oxygens_on_one_Si": 12, "O_O_bonds": 0}, "structure_from_the_learned_potentials": {"cell_angstrom": [10.5, 10.5, 29.0], "elements": "O O O Si O Si Si Si Si O O O Si O O Si O O Si O Si O O Si O Si O Si O Si O O O O O Si O O Si O Si O O O O O O Si O O O O O O O Si O Si Si Si Si O Si O O O O O Si O O O O Hf O Hf Hf O O O O O O O O O Hf Hf O O O Hf O Hf O O O O Hf O Hf O O O Hf O Hf Hf O O O O Hf Hf Hf O Hf Hf O Hf O O O Hf Hf Hf O O O Hf O Hf O O O O O O O O Hf O O O O Ge In In O O O O In In Ge O O O O Ge O O Ge O O O", "tags": "1010011110010111110000110000100011111101010100100001000111101011010101002212212212222111212111222221221121112122122111121111221212211121211112221111111111111111111111", "positions_angstrom": [[2.385, 5.214, 10.575], [8.64, 5.703, 7.574], [2.019, 9.682, 8.928], [5.654, 4.928, 6.764], [6.681, 10.021, 8.874], [5.882, 0.921, 9.232], [8.802, 6.616, 15.73], [2.375, 6.579, 11.495], [1.499, 4.74, 9.269], [6.353, 4.644, 8.211], [8.553, 8.902, 7.456], [9.428, 0.412, 14.877], [1.719, 0.686, 8.555], [8.391, 0.106, 12.051], [7.546, 6.363, 12.13], [9.614, 9.774, 11.386], [4.481, 0.723, 9.908], [0.621, 10.09, 11.864], [2.967, 1.622, 5.986], [2.766, 3.223, 5.675], [8.082, 9.222, 8.953], [2.188, 3.916, 8.044], [7.648, 7.876, 9.801], [2.106, 0.326, 11.594], [8.873, 7.211, 5.427], [7.969, 4.474, 8.421], [9.904, 9.843, 5.415], [2.728, 4.519, 6.629], [1.361, 6.532, 12.776], [0.227, 0.651, 5.956], [0.451, 7.987, 6.796], [4.494, 1.259, 5.492], [9.292, 2.203, 10.995], [9.357, 9.852, 9.776], [8.399, 4.467, 9.957], [2.775, 8.376, 9.325], [1.787, 1.193, 10.195], [6.031, 8.6, 11.808], [8.563, 2.838, 6.033], [4.101, 10.248, 14.653], [8.208, 5.837, 6.003], [6.826, 1.665, 10.451], [2.876, 1.287, 7.58], [7.761, 2.28, 13.144], [8.455, 3.114, 7.647], [5.592, 3.574, 5.899], [9.982, 6.583, 14.637], [9.53, 8.482, 6.242], [0.432, 0.506, 7.572], [6.58, 5.996, 5.956], [1.726, 0.815, 5.294], [1.824, 7.717, 10.48], [4.114, 5.325, 6.89], [0.811, 6.047, 8.583], [7.326, 1.817, 5.618], [7.408, 7.761, 11.405], [3.311, 9.694, 11.776], [3.266, 1.181, 14.406], [4.434, 8.534, 11.418], [1.43, 6.865, 7.331], [7.941, 1.597, 11.626], [1.761, 5.754, 6.18], [9.649, 3.742, 10.732], [0.384, 3.697, 9.715], [8.563, 4.352, 5.347], [3.832, 7.11, 12.015], [5.712, 1.647, 7.731], [4.314, 8.374, 9.806], [5.797, 2.002, 6.16], [9.046, 8.3, 11.906], [2.737, 7.598, 7.961], [9.898, 2.016, 5.652], [8.043, 3.108, 21.893], [9.516, 10.107, 23.277], [1.271, 10.14, 17.982], [9.518, 3.107, 23.278], [1.679, 8.356, 22.174], [6.559, 8.32, 20.01], [0.312, 4.855, 23.645], [2.792, 6.606, 21.89], [4.918, 1.304, 16.744], [5.513, 6.608, 21.696], [8.371, 1.358, 23.706], [3.12, 4.857, 23.704], [8.041, 6.61, 21.894], [9.207, 5.346, 16.809], [4.998, 3.027, 19.629], [2.432, 8.288, 18.15], [0.312, 8.357, 23.648], [3.869, 6.656, 14.911], [5.512, 10.107, 21.696], [5.184, 10.015, 19.635], [6.615, 4.898, 20.058], [10.476, 6.666, 19.691], [0.266, 3.106, 21.689], [5.56, 1.356, 23.653], [2.794, 3.107, 21.889], [8.372, 8.359, 23.706], [4.266, 3.106, 23.28], [4.026, 1.181, 19.541], [6.93, 1.358, 22.181], [3.119, 1.358, 23.703], [7.237, 2.048, 15.811], [8.948, 3.015, 18.07], [6.931, 4.858, 22.18], [3.866, 6.55, 17.731], [5.238, 6.612, 19.558], [10.452, 10.183, 19.553], [0.263, 10.106, 21.691], [9.291, 5.026, 19.584], [0.264, 6.607, 21.691], [8.373, 4.86, 23.705], [5.384, 6.435, 16.0], [6.928, 8.358, 22.183], [1.681, 4.855, 22.174], [1.312, 1.473, 19.778], [2.543, 4.907, 18.241], [2.736, 1.263, 17.804], [8.995, 8.019, 16.553], [4.263, 10.106, 23.281], [1.364, 8.443, 19.987], [6.444, 3.052, 18.257], [3.501, 3.13, 18.073], [7.704, 4.669, 18.352], [1.68, 1.357, 22.174], [9.517, 6.607, 23.277], [9.357, 8.29, 19.439], [5.561, 4.856, 23.65], [4.068, 4.912, 19.72], [4.264, 6.606, 23.28], [5.516, 3.106, 21.696], [7.784, 1.372, 18.472], [9.808, 3.196, 15.099], [5.795, 8.541, 16.258], [3.119, 8.357, 23.702], [4.017, 8.307, 19.614], [0.312, 1.358, 23.645], [6.496, 10.237, 18.109], [1.38, 4.741, 19.994], [9.148, 10.402, 17.872], [10.43, 3.066, 19.586], [2.791, 10.107, 21.89], [8.04, 10.108, 21.893], [5.56, 8.357, 23.655], [4.426, 2.373, 14.361], [4.894, 10.019, 16.203], [10.394, 9.688, 16.184], [7.678, 8.509, 18.094], [10.02, 4.452, 12.096], [1.556, 8.38, 16.138], [9.245, 1.344, 19.951], [6.544, 1.326, 20.108], [1.83, 6.738, 14.81], [9.579, 6.304, 12.614], [0.06, 4.122, 16.346], [7.304, 6.393, 15.257], [6.647, 6.474, 17.979], [2.414, 1.181, 13.012], [3.766, 9.864, 17.614], [8.616, 1.924, 14.656], [2.362, 1.334, 15.798], [0.913, 3.38, 17.771], [5.531, 2.675, 15.708], [1.26, 6.594, 18.191], [5.513, 4.36, 16.126], [1.56, 5.005, 16.049]]}, "structure_after_r2SCAN": {"cell_angstrom": [10.5, 10.5, 29.0], "elements": "O O O Si O Si Si Si Si O O O Si O O Si O O Si O Si O O Si O Si O Si O Si O O O O O Si O O Si O Si O O O O O O Si O O O O O O O Si O Si Si Si Si O Si O O O O O Si O O O O Hf O Hf Hf O O O O O O O O O Hf Hf O O O Hf O Hf O O O O Hf O Hf O O O Hf O Hf Hf O O O O Hf Hf Hf O Hf Hf O Hf O O O Hf Hf Hf O O O Hf O Hf O O O O O O O O Hf O O O O Ge In In O O O O In In Ge O O O O Ge O O Ge O O O", "tags": "1010011110010111110000110000100011111101010100100001000111101011010101002212212212222111212111222221221121112122122111121111221212211121211112221111111111111111111111", "positions_angstrom": [[2.357, 5.251, 10.59], [8.64, 5.703, 7.574], [2.006, 9.698, 8.969], [5.654, 4.928, 6.764], [6.681, 10.021, 8.874], [5.763, 0.867, 9.188], [8.199, 6.723, 15.378], [2.266, 6.634, 11.467], [1.498, 4.738, 9.268], [6.353, 4.644, 8.211], [8.553, 8.902, 7.456], [8.714, 0.424, 14.681], [1.719, 0.686, 8.555], [8.187, 0.167, 11.948], [7.335, 6.409, 12.043], [9.463, 9.83, 11.388], [4.425, 0.563, 9.905], [0.468, 10.134, 11.878], [2.967, 1.622, 5.986], [2.766, 3.223, 5.675], [8.082, 9.222, 8.953], [2.188, 3.916, 8.044], [7.591, 7.904, 9.822], [1.935, 0.371, 11.498], [8.873, 7.211, 5.427], [7.969, 4.474, 8.421], [9.904, 9.843, 5.415], [2.728, 4.519, 6.629], [1.082, 6.606, 12.615], [0.227, 0.651, 5.956], [0.451, 7.987, 6.796], [4.494, 1.259, 5.492], [9.177, 2.219, 11.044], [9.346, 9.839, 9.778], [8.415, 4.501, 9.96], [2.743, 8.379, 9.31], [1.644, 1.246, 10.135], [5.883, 8.69, 11.864], [8.563, 2.838, 6.033], [3.734, 10.57, 14.54], [8.208, 5.837, 6.003], [6.724, 1.773, 10.265], [2.876, 1.287, 7.58], [7.243, 2.317, 12.935], [8.455, 3.114, 7.647], [5.592, 3.574, 5.899], [9.472, 6.661, 14.408], [9.53, 8.482, 6.242], [0.432, 0.506, 7.572], [6.58, 5.996, 5.956], [1.726, 0.815, 5.294], [1.74, 7.748, 10.433], [4.114, 5.325, 6.89], [0.811, 6.047, 8.583], [7.326, 1.817, 5.618], [7.226, 7.85, 11.396], [3.129, 9.765, 11.803], [2.828, 1.44, 14.225], [4.29, 8.644, 11.438], [1.43, 6.865, 7.331], [7.731, 1.646, 11.474], [1.761, 5.754, 6.18], [9.623, 3.723, 10.746], [0.39, 3.707, 9.779], [8.563, 4.352, 5.347], [3.659, 7.23, 12.093], [5.712, 1.647, 7.731], [4.25, 8.334, 9.857], [5.797, 2.002, 6.16], [8.855, 8.388, 11.976], [2.737, 7.598, 7.961], [9.898, 2.016, 5.652], [7.022, 3.267, 21.568], [8.496, 10.266, 22.953], [0.438, 10.347, 17.67], [8.497, 3.266, 22.953], [0.658, 8.516, 21.85], [5.615, 8.519, 19.67], [-0.708, 5.014, 23.32], [1.771, 6.766, 21.565], [4.125, 1.592, 16.652], [4.492, 6.768, 21.371], [7.35, 1.517, 23.381], [2.099, 5.016, 23.379], [7.02, 6.769, 21.569], [8.434, 5.411, 16.452], [4.056, 3.223, 19.318], [1.599, 8.442, 17.891], [-0.709, 8.516, 23.323], [3.231, 6.483, 14.771], [4.491, 10.266, 21.372], [4.251, 10.205, 19.308], [5.649, 5.055, 19.698], [9.509, 6.819, 19.347], [-0.755, 3.265, 21.365], [4.54, 1.516, 23.328], [1.774, 3.266, 21.564], [7.351, 8.518, 23.382], [3.245, 3.265, 22.955], [3.084, 1.384, 19.278], [5.909, 1.517, 21.857], [2.098, 1.517, 23.378], [6.558, 2.017, 15.675], [8.048, 3.156, 17.758], [5.91, 5.017, 21.855], [2.962, 6.743, 17.544], [4.313, 6.786, 19.23], [9.564, 10.351, 19.231], [-0.758, 10.265, 21.366], [8.336, 5.2, 19.207], [-0.757, 6.766, 21.366], [7.352, 5.019, 23.38], [4.865, 6.627, 15.642], [5.907, 8.517, 21.858], [0.661, 5.014, 21.85], [0.344, 1.614, 19.594], [1.635, 5.1, 17.988], [1.934, 1.478, 17.446], [8.334, 8.078, 16.302], [3.242, 10.266, 22.956], [0.41, 8.625, 19.683], [5.579, 3.141, 18.051], [2.66, 3.368, 17.748], [6.751, 4.789, 17.932], [0.659, 1.516, 21.849], [8.496, 6.766, 22.952], [8.406, 8.443, 19.158], [4.54, 5.015, 23.325], [3.118, 5.088, 19.483], [3.243, 6.765, 22.955], [4.495, 3.265, 21.371], [6.927, 1.501, 18.142], [9.143, 3.196, 14.879], [5.077, 8.648, 16.017], [2.098, 8.516, 23.377], [3.086, 8.496, 19.402], [-0.709, 1.517, 23.32], [5.584, 10.382, 17.678], [0.404, 4.907, 19.694], [8.257, 10.496, 17.583], [9.484, 3.225, 19.273], [1.77, 10.266, 21.565], [7.02, 10.267, 21.568], [4.539, 8.516, 23.33], [3.869, 2.74, 14.295], [4.337, 10.252, 16.151], [9.699, 9.719, 15.907], [6.842, 8.643, 17.709], [9.907, 4.424, 12.149], [0.923, 8.507, 15.882], [8.312, 1.495, 19.637], [5.631, 1.363, 19.779], [1.23, 6.808, 14.645], [9.385, 6.318, 12.293], [-0.693, 4.224, 16.066], [6.706, 6.613, 14.846], [5.803, 6.667, 17.674], [2.147, 1.396, 12.787], [2.993, 10.042, 17.376], [7.95, 1.944, 14.47], [1.736, 1.522, 15.48], [0.066, 3.42, 17.514], [4.947, 2.876, 15.656], [0.357, 6.784, 17.904], [5.304, 4.56, 16.074], [0.832, 5.088, 15.881]]}, "run_times": ["melt and quench of 2 cells with the learned potential PET-MAD, 64 runs (166 atoms): 2,093 to 8,731 s each on 4 vCPUs (AMD EPYC, Intel Xeon).", "r²SCAN relaxation, 128 runs (166 atoms): 123 to 1,197 s each on 16 vCPUs (AMD EPYC, Intel Xeon).", "HSE06 single point, 4 runs (166 atoms): 577 to 977 s each on 16 vCPUs (AMD EPYC, Intel Xeon)."]}